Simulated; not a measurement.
{"formula": "TiTaSbO6", "space_group": "P-31c", "property": "orbital make-up of the electronic states", "method": {"name": "r²SCAN, with Löwdin's projections of the states", "program": "our DFT code", "known_error": "In our tests on 61 crystals, our DFT code and VASP agreed within 0.05 eV on a centre and 1 point on a share nine times in ten, but another choice of orbitals often changes a share by 10 to 60% of itself, and typically moves a centre by 0.1 eV, or by 0.3 for an early metal's d and 0.7 for a metal's p."}, "notes": ["Our DFT code projects the states on free atoms' orbitals, made orthogonal by Löwdin's method, and our own script averages over energy, so counts and shares are approximate.", "A shell's centre is the mean energy of the middle 80% of its filled states, over all its element's atoms, and its marks are the means around their 10% and 90% points. Its count includes its share of the bonds, so a formally empty shell has one too.", "What a shell has below the lowest energy that is counted, as in the 2s bands of N, O and F, is left out, so its count can be short.", "Energies are from the valence-band top, and states are counted down to −12 eV, or −17 for Sb 5s. A shell may have gaps between its marks, so its centre is a mean and needn't be a level. Weight in a distant band can pull a mark far out, and the centre too.", "The shares of the highest filled and the lowest empty state are means over any states that are degenerate with them. Those within 0.3 eV can differ, since a flatter band nearby can outweigh that state.", "The rest of the states lies in shells that aren't named, such as most elements' outer s, or in no orbital, as between the atoms. Most metals' empty p shells aren't projected on, so their neighbours' counts and shares take in part of that weight.", "These states are calculated without spin–orbit coupling, which would split Sb 5p and Ta 5d.", "The remaining notes are on the crystal's structure and ground state.", "The gap in r²SCAN is typically 20 to 30% too narrow, by our tests."], "values": {"filled_shells": {"Ti 3d": {"electrons_per_atom": 1.9, "centre_eV": -5.17, "lower_mark_eV": -6.8, "upper_mark_eV": -2.8}, "Ta 5d": {"electrons_per_atom": 2.3, "centre_eV": -5.75, "lower_mark_eV": -7.1, "upper_mark_eV": -3.4}, "Sb 5s": {"electrons_per_atom": 1.8, "centre_eV": -7.16, "lower_mark_eV": -10.1, "upper_mark_eV": -1.1}, "Sb 5p": {"electrons_per_atom": 1.2, "centre_eV": -6.04, "lower_mark_eV": -7.1, "upper_mark_eV": -3.8}, "O 2p": {"electrons_per_atom": 4.9, "centre_eV": -4.52, "lower_mark_eV": -6.7, "upper_mark_eV": -2.7}}, "shares_within_0.3_eV_of_the_valence_band_top_percent": {"O 2p": 66, "Sb 5s": 29, "Ti 3d": 1, "Ta 5d": 1, "Sb 5p": 1, "the rest": 3}, "shares_within_0.3_eV_of_the_conduction_band_bottom_percent": {"Ti 3d": 64, "Sb 5p": 14, "Ta 5d": 11, "O 2p": 9, "the rest": 3}, "shares_of_the_highest_filled_state_percent": {"O 2p": 68, "Sb 5s": 29, "the rest": 2}, "shares_of_the_lowest_empty_state_percent": {"Ti 3d": 63, "Sb 5p": 18, "Ta 5d": 9, "O 2p": 7, "the rest": 3}}, "structure": {"cell": {"a": 5.19, "c": 9.611}, "sites": [["Ti", "2c", "1/3", "2/3", 0.25], ["Ta", "2d", "2/3", "1/3", 0.25], ["Sb", "2b", 0, 0, 0], ["O", "12i", 0.0031, 0.3647, 0.1384]], "relaxed_in": "r²SCAN", "starting_structure": "a calculated one from the Alexandria database"}, "ground_state": {"method": "r²SCAN", "program": "our DFT code", "energy_above_hull_meV_per_atom": 107, "magnetic_order": "none"}, "notes_on_the_results": {"notes": ["The remaining notes are on the crystal's structure and ground state.", "Another structure of this formula, one from the Materials Project in space group P-1, lies 99 meV per atom below the crystal."]}, "run_times": {"this_property": ["Our DFT code, r²SCAN single point with density of states (18 atoms, 108 k-points, 1,014-point k-mesh for the density of states): 15 s on 16 vCPUs (AMD EPYC)."]}}